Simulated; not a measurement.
{"formula": "Ba2DyWO6", "space_group": "C2/m", "property": "band gap", "method": {"name": "HSE06, without phonons or spin–orbit coupling", "program": "our DFT code", "known_error": "In our one test on a magnet of a 4d or 5d metal HSE06's gap was about 2 eV wider than the measured one, and in 44 magnetic insulators of 3d metals it missed by 0.7 eV on average."}, "notes": ["Whether the gap is direct is judged in the zone of the magnetic cell, which is twice as large as the crystal's primitive cell and folds its bands.", "Real 4f levels can lie within the gap, and absorb light below it.", "Spin–orbit coupling, which is left out, may change this gap.", "An atomic sphere holds only a third to three quarters of a 4d or 5d ion's spin.", "The remaining notes are on the crystal's structure and ground state.", "Dy is calculated as trivalent, with its 4f electrons held in the core, so their moment and levels are left out. Its PAW file is pslibrary's, regenerated with an added f projector that was set by agreement with VASP.", "VASP's runs for spin–orbit coupling didn't start from the ground state's filling of the orbitals, and with a U they may have ended in others.", "The gap in r²SCAN+U may be too narrow, but a U on Mo or W can also open a gap in a crystal that is really a metal.", "The ground state's values with spin–orbit coupling are our DFT code's without it, plus the changes that VASP finds in r²SCAN+U, since our DFT code can't add it with our PAW files that hold 4f electrons in the core.", "The magnetic orders were compared without spin–orbit coupling, which is strong on W, and can change which is lowest.", "r²SCAN+U can choose the wrong magnetic order, or give one to a crystal that really has none.", "A U can give moments to a compound with one d electron that really has none, as it does the metal SrVO₃, and VO₂, whose ions really pair."], "caution": "Some of these results are doubtful; see the notes after them.", "values": {"band_gap_eV": 0.88, "gap_type": "indirect", "least_direct_gap_eV": 0.94, "band_gap_with_spin_orbit_eV": null, "sizes_of_the_largest_moments_within_atomic_spheres_μB": {"W": 0.4}}, "structure": {"cell": {"a": 8.302, "b": 8.503, "c": 5.92, "beta": 134.34}, "sites": [["Ba", "4g", 0, 0.2513, 0], ["Dy", "2c", 0, 0, 0.5], ["W", "2d", 0, 0.5, 0.5], ["O", "4h", 0, 0.2624, 0.5], ["O", "4i", 0.2486, 0, 0.4573], ["O", "4i", 0.2837, 0, 0.025]], "relaxed_in": "r²SCAN+U (U = 3 eV on W)", "starting_structure": "a calculated one from the Alexandria database"}, "ground_state": {"method": "r²SCAN+U", "program": "our DFT code", "energy_above_hull_meV_per_atom": 0, "band_gap_eV": 1.03, "band_gap_with_spin_orbit_eV": 0.99, "magnetic_order_without_4f_moments": "antiferromagnetic"}, "repeats": [{"of": "a hybrid functional", "report": ["Where the record gives no value, any figure that this repeat has for it isn't a value either.", "HSE06 couldn't be repeated in VASP. The electrons settled in another state on a coarse k-mesh in HSE06. There our DFT code itself has no gap, and VASP no gap."], "run_times": {"this_calculation": ["Our DFT code, HSE06 single point with band energies (20 atoms, 4 k-points, bands at 3 k-points, spin-polarised): 51 s on 16 vCPUs (AMD EPYC)."]}}], "notes_on_the_results": {"notes": ["HSE06 can hold up moments and open a false gap in a compound of a 4d or 5d metal that is really a metal, as many ruthenates and molybdates are.", "HSE06 with spin–orbit coupling isn't set up here for magnets. The change that the coupling makes in VASP's r²SCAN+U would leave a gap of 0.84 eV, but what it does to this partly filled shell there needn't hold in HSE06.", "The remaining notes are on the crystal's structure and ground state.", "The lowest calculated mixture of competing phases rests on the fitted energy of W, with which that metal's compounds are usually off by 0.1 eV for each of its atoms, and seldom by over 0.3. Alloys and other metal-rich compounds of W are left out in r²SCAN+U, and one of them might lower the mixture."]}, "run_times": {"this_property": ["Our DFT code, HSE06 single point with band energies, 2 runs (20 atoms, 30 k-points, bands at 5 k-points, spin-polarised): 7.7 to 10 min each on 16 vCPUs (Intel Xeon).", "Our DFT code, PBEsol+U single point, 2 runs (20 atoms, 8 k-points, spin-polarised): 17 to 26 s each on 4 vCPUs (Intel Xeon).", "Our DFT code, PBEsol+U search for the lowest filling of the orbitals (20 atoms, 8 k-points, spin-polarised, light settings): 2.5 min on 4 vCPUs (Intel Xeon).", "Together these used 5.0 vCPU-hours."]}}